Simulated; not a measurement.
{"formula": "YTe3", "space_group": "Cmcm", "property": "electron–phonon coupling and superconductivity", "method": {"name": "An attempt at harmonic phonons and their coupling to the electrons by linear response in r²SCAN, without spin–orbit coupling, and then at the isotropic Eliashberg equations, with an assumed μ* of 0.13, the conventional value (arXiv:cond-mat/9604124), which we take at the phonons' root mean square energy", "program": "dft", "known_error": "In our tests, several metals that have been made had an imaginary phonon in PBEsol, and of the 48 that didn't, three had one in r²SCAN."}, "notes": ["The DFT code relaxed the crystal again in r²SCAN, where its volume is 3.2% larger and its cell's proportions change by 2%. Linear response gave its harmonic phonons and their coupling to the electrons, on a mesh that stands for a supercell 13 Å wide. The electrons' smearing of 0.4 eV, with which the phonons were calculated, can hide a weak charge-density wave. For the sums over the Fermi surface, the phonons and their coupling were interpolated onto a much denser mesh.", "The second relaxation and the linear response have no dispersion forces."], "caution": "Some of these results are doubtful; see the notes after them.", "structure": {"cell": {"a": 4.271, "b": 25.746, "c": 4.363}, "sites": [["Y", "4c", 0, 0.1702, 0.25], ["Te", "4c", 0, 0.2942, 0.25], ["Te", "4c", 0, 0.5726, 0.25], ["Te", "4c", 0, 0.9272, 0.25]], "relaxed_in": "r²SCAN+rVV10", "starting_structure": "a calculated one from the Materials Project"}, "values": {"electron_phonon_coupling_lambda": null, "superconducting_temperature_K": null}, "ground_state": {"method": "r²SCAN+rVV10", "program": "dft", "energy_above_hull_meV_per_atom": 0, "magnetic_order": "none"}, "notes_on_the_results": {"notes": ["No value is given. In r²SCAN it has an imaginary harmonic phonon, of 2.7i meV at q = (0, 0, 0.25) in the reciprocal axes of the cell that is given. The crystal may distort, or be held by its atoms' own motion, or the functional may be wrong. A mode this small can also come from too few k-points. In that phonon, Te has 98% of the atoms' mean square displacement. That displacement is 100% along a. Of the mean square motion between Te and its nearest neighbours (Y and Te), 44% is along the bonds and the rest across them. There were 2 runs, in which the phonons' mesh, the k-points and the Fermi surface's mesh stood for supercells of the following widths. At 13, 39 and 103 Å, the softest phonons depended much on their interpolation, and λ was 0.84. At 17, 34 and 102 Å, a calculated phonon was imaginary, at 2.7i meV. The last run that gave numbers is the one at 13, 39 and 103 Å.", "The run's numbers follow all the same. They may be far off.", "Coupling: λ = 0.84, with 0.19 states per eV per atom at r²SCAN's Fermi level. The density of states is averaged over much less than 0.1 eV, and a mean over that range differs from it. The phonons that couple have a logarithmic mean of 6.1 meV and a root mean square of 9.3 meV, so λ⟨ω²⟩ = 73 meV². That product goes inversely as the mass of the atoms that move, so it weighs light atoms most, and compares the strength of scattering only between crystals of like masses. The highest phonon is 20.1 meV.", "Phonons under 8.6 meV give half of λ. By wavevector, the 11% of the zone that couples most strongly gives half. The three lowest of the 24 branches give 43%. By the atoms that move, Y gives 0.07 and Te gives 0.77.", "Transition: the isotropic Eliashberg equations give 2.7 K with an assumed repulsion of μ* = 0.13 at the phonons' root mean square energy, 3.5 K with 0.10 and 2.0 K with 0.16. McMillan's formula gives 3.0 K, and Allen and Dynes's 3.1 K.", "The anisotropic equations, which let the gap vary over the Fermi surface as it can in a clean crystal, and follow the density of states away from the Fermi level, give 2.9 K. At a quarter of that temperature, the middle 90% of the states at the Fermi level have gaps of 0.29 to 0.58 meV, a spread of 66% of their mean.", "The coupling makes the electrons 1 + λ = 1.84 times as heavy, and with that their heat capacity over the temperature is γ = 3.28 mJ/(mol K²) per formula unit. The bands alone give a plasma energy of E = 5.9 eV and a Fermi speed of v = 1.48 × 10⁶ m/s, in the mean over directions. Without defects, the London penetration depth is then ħc√(1 + λ)/E = 45 nm. Mitrović's fit gives a superconducting gap of Δ = 0.424 meV for the isotropic transition, and so a coherence length of ħv/(πΔ(1 + λ)) = 398 nm.", "With an eighth of the points on the mesh for the Fermi surface, λ comes out 23% lower, and the transition 0.7 K lower. That is usually mostly the coarser mesh's own error, and no error bar. The full mesh's density of states is within 3% of the converged one. These numbers are from the run at 13, 39 and 103 Å. The phonons were calculated directly at none of the wavevectors that would double the primitive cell, so an instability there could be missed. Correcting the interpolated phonons on a finer mesh of k-points moves λ by an estimated 20%, so it is rougher than usual."]}, "run_times": {"this_property": ["r²SCAN single point (8 atoms, 60 k-points): 7 s on 4 vCPUs (AMD EPYC).", "r²SCAN relaxation, 2 runs (8 atoms): 14 s (243 k-points, 7 steps) and 17 s (480 k-points, 5 steps) on 16 vCPUs (AMD EPYC).", "r²SCAN DFPT electron–phonon coupling with its ground state, Boltzmann resistivity and Eliashberg equations (8 atoms, 243 k-points, 9-point q-mesh, 4,608-point fine k- and q-mesh): 30 min on 60 vCPUs (AMD EPYC).", "r²SCAN DFPT electron–phonon coupling with its ground state, Boltzmann resistivity and Eliashberg equations, stopped early after an imaginary phonon (8 atoms, 160 k-points, 20-point q-mesh): 3.9 min on 60 vCPUs (AMD EPYC).", "Together these used 34 vCPU-hours."]}}